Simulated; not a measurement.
{"film": "amorphous InGaZnO₄ (cooled at 3 K/ps)", "defect": "an oxygen vacancy", "method": "Plane-wave PAW DFT in VASP 6.6.1, with the potentials In_d, Ga_d_GW, Zn, O and H, at 450 eV, in a periodic amorphous cell of about 72 metal atoms, made self-consistent at the one k-point (¼, ¼, ¼). Each run begins with a rough one in PBEsol, which in a charged cell gives a BRMIX warning, as it starts from neutral atoms. Every run is a single point at a structure that r²SCAN relaxed in our DFT code, in a cell that a learned potential had quenched. A defect's structure is a minimum from a search about one site. It needn't be the lowest there, nor its charge the stable one. The cell has one defect for about 100 O, and a uniform background cancels any charge. Its O are matched to the perfect film's by the least movement, which also names any vacant site, and a distance from the defect is from the nearest of that site and its H. r²SCAN and LAK are meta-GGAs, and HSE06 is a screened hybrid. A shift is a core electron's binding energy, as XPS sees it, less its element's mean in the perfect cell. An initial-state shift has no hole, and is that of the depth of r²SCAN's 1s level, for the metals too. A shift with the hole comes from the cost in total energy of taking an electron from one atom's O 1s, In 3d, Ga 2p or Zn 2p shell and out of the cell, while the valence electrons relax, without spin, and the atoms and the other core electrons are held. That cost less the 1s level's depth is set against its mean over eight O, or two atoms of that metal, drawn at random from the perfect cell, and the difference is added to the initial-state shift. A defect's cell is aligned with the perfect one on the levels of the half of the atoms that lie furthest from the defect. The atoms described are any hydroxyl's O, the nearest metal to any H on metal and, where electrons are trapped, the nearby metal or pair of metals whose spheres gain most s electrons in r²SCAN. Beside an H, those must also match the metals that hold the electrons in our DFT code. If that leaves no O or no metal, the most changed one is added, which is that within 4 Å whose 1s level the defect moves most, up or down. In, Ga and Zn count as bonded to O within 2.65, 2.35 and 2.5 Å, and to H within 2.45, 2.2 and 2.25, and H to O within 1.3.", "film's_making": "The film is modelled by 8 cubic, periodic and stoichiometric cells of 168 atoms, with no surface and no hydrogen of their own. A learned potential cooled each from a melt, at 3 K/ps from 1,900 to 700 K, at no pressure. r²SCAN relaxed the cells to zero pressure, though a cube keeps a shear stress of about 1 GPa, and aged them: it put a vacancy (neutral, and +2) or a proton at each O, or a hydride beside each metal atom, relaxed, undid that and relaxed again, and kept any form that was over 0.04 eV lower with no O–O or metal–metal bond. A wider search can still find lower ones. A sputtered or ALD film isn't made so, and its structure may differ.", "known_errors": "An initial-state shift can have the wrong sign beside a defect: in our first 450 or so defects, r²SCAN's hole added 0.4 to 1.0 eV at a hydroxyl, and took 0.3 to 1.0 eV from a metal with trapped electrons, 0.2 ± 0.1 from a hydride's metal and 0.1 ± 0.2 from an O beside a vacancy. Beside a charged defect that was alone, with no free carriers, the shifts would be roughly 0.2 eV higher for each positive charge and lower for each negative one, which can be 100% of them, and that isn't added. The few drawn atoms leave the zero of the shifts with a hole unsure by about 0.04 eV, or 8% of a shift of 0.5 eV. In five defects' cells, a cutoff of 600 eV or four k-points moved r²SCAN's shifts by at most 0.01 eV, or 2% of their mean size. Between gases, such shifts were within about 5% of those of PySCF with all electrons, though each metal had only two or three gases. No larger cell was tried, and no second code has repeated a film.", "lab_check": "Against hydroxyls' measured O 1s shifts in eight crystalline hydroxides and oxyhydroxides, r²SCAN's were 14% (0.16 eV) off on average, mostly too small, which passes our bar of 25%. LAK's and HSE06's were 12% off. In amorphous InGaZnO₄, ZnGa₂O₄ and ZnAl₂O₄, seven separations of O 1s from a metal's line, less the same in that metal's own oxide, were 92% (0.23 eV) off in r²SCAN, which misses that bar, though the sources themselves scatter by 0.1 to 0.3 eV. The shifts of metal–metal bonds in GaSe and InSe had the right sign and were 33% too small, but are too few for a test. No shift at a vacancy or a hydride was checked.", "series": "XPS shifts: oxygen vacancies in amorphous InGaZnO₄ (cooled at 3 K/ps)", "cell": {"name": "cell 8, site 93", "atoms_with_no_defect": "In24 Ga24 Zn24 O96", "side_Å": 12.8, "film's_density_g/cm³": 5.88}, "charge": "0", "metals_about_the_vacant_site_in_the_perfect_film": "In2GaZn", "atoms_within_4_Å_of_the_defect_or_described_below,_by_their_numbers_in_this_cell,_xyz_in_Å": "the vacant site: 0.00 0.00 0.00; Ga 41: 0.98 -0.41 0.99; Zn 61: -0.08 1.76 0.14; In 15: -1.78 -0.44 0.76; O 161: 1.19 -1.95 0.01; In 5: 0.14 -1.41 -2.03; O 122: -1.70 -1.51 -1.05; O 144: 2.70 0.42 1.01; O 123: 2.04 -0.39 -2.15; O 139: 0.98 -0.69 2.80; O 153: 1.52 2.64 -0.80; O 163: 0.90 2.51 1.69; O 106: -1.72 0.98 2.51; O 82: -1.53 2.76 -0.60; Zn 51: 1.71 1.47 -2.35; O 107: -0.14 1.51 -2.93; O 87: -1.99 -1.82 2.38; Ga 40: 2.77 2.28 0.63; O 114: -3.60 0.50 0.49; Ga 45: -1.49 2.62 -2.50; Zn 67: -0.67 2.59 2.91; Ga 38: 1.50 -3.64 0.67", "atoms": [{"line": "O 1s of atom 107", "is": "the most changed O within 4 Å", "neighbours_(and_how_many_O_each_metal_has)": "Ga at 1.80 Å (4 O), Zn at 1.94 Å (4 O), Zn at 1.99 Å (5 O)", "from_the_defect_Å": 3.3, "in_the_perfect_film": "Ga at 1.83 Å (4 O), Zn at 1.98 Å (4 O), Zn at 2.04 Å (5 O), In at 2.63 Å (6 O)", "moved_from_there_Å": 0.11, "initial-state_shift_in_r²SCAN_eV": -0.33, "of_which_the_change_from_the_perfect_film_eV": -0.31, "shift_with_the_hole_eV": {"r²SCAN": -0.24, "LAK": -0.25, "HSE06": -0.29}}, {"line": "Ga 2p of atom 41", "is": "a metal with a share of the trapped electrons", "neighbours": "O at 1.83, 1.83 and 1.91 Å; nearest metal Zn at 2.57 Å", "from_the_defect_Å": 1.46, "in_the_perfect_film": "O at 1.78, 1.82, 1.85 and 1.89 Å; nearest metal Zn at 3.01 Å", "moved_from_there_Å": 0.42, "s_electrons_gained_in_r²SCAN": 0.06, "initial-state_shift_in_r²SCAN_eV": 0.18, "of_which_the_change_from_the_perfect_film_eV": 0.37, "shift_with_the_hole_eV": {"r²SCAN": -0.34, "LAK": -0.39, "HSE06": -0.34}}, {"line": "In 3d of atom 15", "is": "a metal with a share of the trapped electrons", "neighbours": "O at 2.06, 2.11, 2.14 and 2.25 Å; nearest metal Ga at 2.77 Å", "from_the_defect_Å": 1.98, "in_the_perfect_film": "O at 2.07, 2.09, 2.09, 2.16 and 2.26 Å; nearest metal Zn at 3.21 Å", "moved_from_there_Å": 0.23, "s_electrons_gained_in_r²SCAN": 0.05, "initial-state_shift_in_r²SCAN_eV": 0.24, "of_which_the_change_from_the_perfect_film_eV": 0.19, "shift_with_the_hole_eV": {"r²SCAN": -0.16, "LAK": -0.2, "HSE06": -0.17}}], "other_atoms_within_4_Å": {"columns": "the atom (and its neighbours), its distance from the defect in Å, its initial-state shift in r²SCAN, and the change in that from the perfect film, in eV", "rows": ["Zn 61 (3 O, was 4 O) 1.76 1.07 0.95", "O 161 (InGa2) 2.28 -0.18 -0.01", "In 5 (5 O, was 6 O) 2.48 0.04 -0.12", "O 122 (In2Zn) 2.50 -0.10 0.14", "O 144 (InGa2Zn) 2.91 0.66 0.02", "O 123 (InGaZn) 2.99 -0.17 0.05", "O 139 (InGaZn, was InGa) 3.05 -0.50 0.15", "O 153 (Ga2Zn2) 3.15 0.40 -0.02", "O 163 (InGaZn2) 3.16 -0.23 -0.10", "O 106 (In2Zn2) 3.19 0.15 -0.18", "O 82 (GaZn3) 3.21 0.16 -0.02", "Zn 51 (4 O) 3.26 -0.28 -0.09", "O 87 (In2GaZn) 3.60 0.24 0.04", "Ga 40 (5 O) 3.64 0.36 0.06", "O 114 (InGaZn) 3.66 0.06 -0.05", "Ga 45 (4 O) 3.91 -0.15 -0.14", "Zn 67 (4 O) 3.95 0.33 -0.15", "Ga 38 (4 O) 4.00 -0.12 -0.11"]}, "initial-state_shifts_in_r²SCAN_of_the_cell's_95_O": {"mean_change_from_the_perfect_film_of_the_12_within_4_Å_eV": -0.02, "greatest_eV": {"here": 0.81, "at_the_same_sites_in_the_perfect_film": 0.76}, "number_over_+0.8_eV": {"here": 1, "at_the_same_sites_in_the_perfect_film": 0}}, "mean_seconds_for_one_hole_on_16_vCPUs,_with_the_last_two_starting_from_r²SCAN's_orbitals": {"the start in PBEsol": 252, "r²SCAN": 453, "LAK": 508, "HSE06": 2581}, "run_times": ["r²SCAN ground state, with core levels and field gradients, in VASP, 2 runs (167 to 168 atoms): 799 to 857 s each on 16 vCPUs (AMD EPYC, Intel Xeon).", "single points with a core hole in r²SCAN, then LAK, then HSE06, in VASP, 3 runs (167 atoms): 3,681 to 3,930 s each on 16 vCPUs (AMD EPYC, Intel Xeon).", "LAK ground state, with core levels and field gradients, in VASP (167 atoms): 726 s on 16 vCPUs (AMD EPYC).", "HSE06 ground state, with core levels and field gradients, in VASP (167 atoms): 2,905 s on 16 vCPUs (Intel Xeon)."]}